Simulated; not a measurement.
{"formula": "SeS", "space_group": "Fddd", "property": "surface energy and band edges", "of": {"face": "(1 3 3)", "termination": "SeS, with SeS at 0.31 Å and SeS at 0.70 Å beneath it as cut"}, "method": {"name": "r²SCAN+rVV10 on a slab, with HSE06 for the band edges that are marked so", "program": "dft", "known_error": "In our tests on ten faces, ionisation energies were on average 0.4 eV off in HSE06 and 0.8 in r²SCAN, and up to 1.1 and 1.7 too low (MgO), and seven faces' affinities 0.3 and 0.4 eV off on average, and up to 0.9 and 1.2; the surface energy is untested."}, "notes": ["Layers, chains or molecules can stay where the learned potential left them, with forces under the limit, so the outer atoms' moves are unsure.", "The cut breaks 2.0 Se–S (2.20 Å) bonds per nm², for the two new faces together.", "The slab is bare and stoichiometric. A learned potential (PET-OMat) chose its cut and starting positions, from which r²SCAN+rVV10 relaxed it, with its middle held. A reconstruction may have been missed.", "The remaining notes are on the crystal's structure and ground state.", "The gap in r²SCAN+rVV10 is typically 20 to 30% too narrow, by our tests."], "caution": "Some of these results are doubtful; see the notes after them.", "values": {"surface_energy_J_per_m2": 0.025, "ionisation_energy_eV": 5.24, "electron_affinity_eV": 3.94, "ionisation_energy_hse06_eV": 5.65, "electron_affinity_hse06_eV": 3.63, "gap_at_face_eV": 1.3, "tensile_surface_stress_averaged_over_directions_N_per_m": 0.1, "outer_atoms_move_out_from_slab_middle_A": {"S": -1.5, "Se": 0.22}}, "structure": {"origin_choice": 2, "cell": {"a": 5.032, "b": 11.801, "c": 19.114}, "sites": [["Se", "16g", 0.125, 0.125, 0.3066], ["S", "16f", 0.125, 0.2699, 0.125]], "relaxed_in": "r²SCAN+rVV10", "starting_structure": "a calculated one from the Alexandria database", "slab": {"atoms": 48, "thickness_A": 16.7, "surface_cell": {"a": 9.58, "b": 11.23, "gamma": 108.9}}}, "ground_state": {"method": "r²SCAN+rVV10", "program": "dft", "energy_above_hull_meV_per_atom": 134, "magnetic_order": "none"}, "notes_on_the_results": {"notes": ["Relaxing forms new Se–S bonds of 2.23 Å in place of severed ones.", "It moves S atoms by up to 3.0 Å, so the values are of a face that has rearranged, and may no longer end as it was cut.", "The surface energy isn't converged with thickness: a thinner slab gives 0.093 J/m².", "Another cut of this face gives 0.053 J/m².", "The remaining notes are on the crystal's structure and ground state.", "Another structure of this formula, one built by analogy with a form of TeSe, in space group P1, lies 92 meV per atom below the crystal."]}, "run_times": {"this_property": ["The learned potential PET-OMat, first guess at the structure, which DFT may not use (8 atoms): 10 s on 4 vCPUs (AMD EPYC).", "The learned potential PET-OMat, screening and relaxations of candidate slabs, 3 runs (at most 128 atoms): from 37 s (1 face) to 5.6 min (13 faces) on 16 vCPUs (AMD EPYC), summing to 7.0 min.", "r²SCAN+rVV10 relaxation in a fixed cell, 8 runs (cell with vacuum): from 13 s (16 atoms, 12 k-points, 5 steps) to 3.4 min (48 atoms, 4 k-points, 21 steps) on 16 vCPUs (Intel Xeon), summing to 9.6 min.", "r²SCAN+rVV10 single point, 9 runs (cell with vacuum): from 12 s (24 atoms, 16 k-points) to 47 s (48 atoms, 6 k-points) on 16 vCPUs (Intel Xeon), summing to 3.9 min.", "r²SCAN+rVV10 single point, 6 runs: from 8 s (8 atoms, 48 k-points) to 33 s (24 atoms, 6 k-points, cell with vacuum) on 4 vCPUs (Intel Xeon), summing to 1.7 min.", "r²SCAN+rVV10 single point with band energies, 4 runs (cell with vacuum): from 37 s (24 atoms, 16 k-points, bands at 29 k-points) to 80 s (48 atoms, 6 k-points, bands at 14 k-points) on 16 vCPUs (Intel Xeon), summing to 3.8 min.", "r²SCAN+rVV10 single point with band energies, 2 runs (8 atoms, bands at 1 k-point): 7 s (45 k-points) and 9 s (81 k-points) on 4 vCPUs (Intel Xeon).", "HSE06 single point with band energies (8 atoms, 81 k-points, bands at 4 k-points): 34 s on 16 vCPUs (Intel Xeon).", "HSE06 single point, 4 runs (cell with vacuum): from 21 s (16 atoms, 6 k-points) to 74 s (32 atoms, 4 k-points) on 16 vCPUs (Intel Xeon), summing to 3.4 min.", "Together these used 7.6 vCPU-hours.", "These runs were for 4 cuts of its faces together."]}}